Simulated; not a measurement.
{"formula": "BaCuBe2F8", "space_group": "C2/m", "property": "relaxed structure and formation energy", "method": {"name": "r²SCAN+U (U = 3 eV on Cu)", "program": "dft", "known_error": "On oxides, oxysalts and halides of mono- and divalent Cu in our tests, each left out of the fit of its elements' energies, it missed measured formation enthalpies by 0.02 eV per atom on average. Its competing phases and elements may have used any of our builds. Put on one zero, their energies agreed within 0.13 meV per atom in nine of ten, but about one magnetic run in fifty ended in another state."}, "notes": ["A learned potential took the relaxation's first steps, and DFT finished it. No distortion of lower symmetry was looked for, except any that an order of spins or orbitals brings, so the crystal may be unstable against one.", "The hull is built from a list of measured and predicted phases of these elements, in the same method. Most of those were relaxed by a learned potential and then loosely by DFT, which in a few left the potential's cell as it was.", "The energies of the metals with a U, and of O₂, F₂ and Cl₂, each have a shift that is fitted to measured formation enthalpies.", "A label such as F1 counts that element's sites, in the structure's order.", "The formation energy is relative to bcc Ba, Cu's fitted energy, hcp Be and F₂'s fitted energy.", "Our list of phases has no other structure of this formula, so none was compared.", "In our tests on five chlorides and bromides, the gap in r²SCAN with a U was up to 1.5 eV too narrow. We have tested no fluoride, whose gap may be several eV too narrow.", "r²SCAN+U can choose the wrong magnetic order, or give one to a crystal that really has none."], "caution": "Some of these results are doubtful; see the notes after them.", "values": {"formation_energy_eV_per_atom": -3.289, "energy_above_hull_meV_per_atom": 37, "band_gap_eV": 3.19, "gap_is_direct": false, "least_direct_gap_eV": 3.21, "density_g_per_cm3": 3.86, "volume_Å3_per_atom": 13.3, "magnetic_order": "ferromagnetic", "kind_of_order_is_decided_in_this_method": false, "net_moment_μB_per_formula_unit": 1.0, "dimensions_of_bonding": 3, "is_polar": false, "nearest_neighbours_Å": {"Be–F": 1.54, "Cu–F": 1.86, "Ba–F": 2.65}, "neighbours": {"Ba": "10 F (4 at 2.65, 2 at 2.71 and 4 at 3.08 Å)", "Cu": "6 F (2 at 1.86 and 4 at 2.10 Å, the nearest two 180° apart) [CuF₆ octahedron, uneven bonds, angles 82 to 98°]", "Be": "4 F (1 at 1.54, 2 at 1.55 and 1 at 1.57 Å) [BeF₄ tetrahedron, angles 106 to 116°]", "F1": "1 Be at 1.54 Å and 1 Cu at 1.86 Å", "F2": "1 Be at 1.57 Å and 3 Ba (1 at 2.71 and 2 at 3.08 Å)", "F3": "1 Be at 1.55 Å, 1 Cu at 2.10 Å and 1 Ba at 2.65 Å"}, "shortest_distances_of_other_pairs_Å": {"Cu–Be": 3.21, "Ba–Be": 3.51, "Ba–Cu": 3.84, "Be–Be": 3.99}, "lowest_mixture_of_other_formulas": [{"formula": "BaBeF4", "space_group": "Pnma", "share_of_atoms": 0.5, "formation_energy_eV_per_atom": -3.955, "structure_is_from": "the Materials Project"}, {"formula": "BeF2", "space_group": "P3_121", "share_of_atoms": 0.25, "formation_energy_eV_per_atom": -3.517, "structure_is_from": "the Materials Project"}, {"formula": "CuF2", "space_group": "P2_1/c", "share_of_atoms": 0.25, "formation_energy_eV_per_atom": -1.878, "structure_is_from": "the Materials Project"}], "energy_above_that_mixture_meV_per_atom": 37}, "structure": {"cell": {"a": 7.885, "b": 5.318, "c": 7.68, "beta": 97.52}, "sites": [["Ba", "2a", 0, 0, 0], ["Cu", "2c", 0, 0, 0.5], ["Be", "4i", 0.3788, 0, 0.7124], ["F", "4i", 0.2375, 0, 0.5546], ["F", "4i", 0.3158, 0, 0.8975], ["F", "8j", 0.0106, 0.2603, 0.2956]], "relaxed_in": "r²SCAN+U (U = 3 eV on Cu)", "before_relaxation": {"source": "a calculated one from the Alexandria database", "space_group": "C2/m", "cell": {"a": 8.058, "b": 5.398, "c": 7.802, "beta": 97.03}, "sites": [["Ba", "2a", 0, 0, 0], ["Cu", "2c", 0, 0, 0.5], ["Be", "4i", 0.3734, 0, 0.7155], ["F", "4i", 0.2327, 0, 0.5599], ["F", "4i", 0.3116, 0, 0.8997], ["F", "8j", 0.0182, 0.2611, 0.2939]]}}, "notes_on_the_results": {"notes": ["The lowest orders that were compared lie within 1 meV per magnetic atom of each other, so in this method the crystal would order only below about 10 K, if at all, unless other pairs of spins couple more strongly.", "Through its 10 F, Ba shares edges with 6 Ba, 2 Cu and 4 Be, and corners with 2 Be. Through its 6 F, Cu shares edges with 2 Ba, and corners with 6 Be. Through its 4 F, Be shares edges with 2 Ba, and corners with 1 Ba and 3 Cu.", "The magnetic order is undecided, since the lowest states are too close to rank with confidence.", "The gap depends on the order: in r²SCAN+U and on the same k-points, another state, with opposed spins and no net moment, has a gap that is 0.12 eV wider.", "Occupations of the d shells' natural orbitals, out of 1 for each spin, with U = 3 eV on Cu: Cu, majority 1.00 × 2, 0.99 × 3 and minority 1.00 × 2, 0.99 × 2, 0.17.", "The electrons with a U may settle in several states, and this is the lowest that a search found in this cell.", "The band gap is indirect, from the zone-boundary point k = (1, 0, −0.5) to the zone-boundary point k = (1, 0, 0). Both edges of the gap belong to the minority spin. The least direct gap within one spin lies at the zone-boundary point k = (1, 0, −0.5). Here k is in the reciprocal axes of the conventional cell."]}, "run_times": {"relaxation_and_ground_state": ["The learned potential PET-MAD, first guess at the structure, which DFT may not use (12 atoms): 14 s on 4 vCPUs (Intel Xeon).", "r²SCAN+U single point, 12 runs: from 8 s (12 atoms, 63 k-points, light settings) to 22 s (12 atoms, 64 k-points, spin-polarised, light settings) on 4 vCPUs (Intel Xeon), summing to 3.3 min.", "r²SCAN+U single point, 5 runs (spin-polarised): from 12 s (24 atoms, 36 k-points, light settings) to 18 s (24 atoms, 128 k-points) on 16 vCPUs, summing to 78 s.", "r²SCAN+U search for the lowest filling of the orbitals, 2 runs (12 atoms, 18 k-points, spin-polarised, light settings): 13 to 17 s each on 4 vCPUs (Intel Xeon).", "r²SCAN+U relaxation (12 atoms, 64 k-points, spin-polarised, 7 steps): 16 s on 16 vCPUs (Intel Xeon).", "r²SCAN+U single point with band energies, 2 runs (12 atoms, 256 k-points, spin-polarised): 12 s (bands at 125 k-points) and 38 s (bands at 47 k-points) on 16 vCPUs.", "Together these used 54 vCPU-minutes."]}}